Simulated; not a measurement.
{"formula": "KBH4", "space_group": "P4_2/nmc", "property": "relaxed structure and ground state", "method": {"name": "SCAN", "program": "VASP 6.6.1", "in_general": "The crystal is relaxed with density functional theory in VASP, a plane-wave PAW code, using SCAN, a meta-GGA functional, with spin. DFT starts from a learned potential's guess (PET-MAD or PET-OMat) where that lies near the starting structure, and from the starting structure too where the guess goes far. A few collinear magnetic orders are tried wherever a moment survives, and the relaxation keeps the starting symmetry unless such an order lowers it. All this is at 0 K, for perfectly ordered crystals, without zero-point energy, spin–orbit coupling, a Hubbard U or long-range dispersion forces. VASP gives the energies, forces and stresses, and our own optimiser moves the atoms and the cell, with the stress corrected for the finite cutoff.", "caveats": ["At room temperature it is cubic, with its BH₄ ions oriented at random. This is the ordered tetragonal form that it takes when cold."]}, "values": {"volume_Å3_per_atom": 11.75, "density_g_per_cm3": 1.27, "formation_energy_eV_per_atom": -0.47, "band_gap_eV": 6.49, "least_direct_gap_eV": 6.53, "magnetic_order": "none"}, "structure": {"origin_choice": 2, "cell": {"a": 4.65, "c": 6.518}, "sites": [["K", "2a", 0.75, 0.25, 0.75], ["B", "2b", 0.75, 0.25, 0.25], ["H", "8g", 0.25, 0.5354, 0.6419]], "relaxed_in": "SCAN", "starting_structure": "a measured one, of the deuterated compound, from the Crystallography Open Database", "before_relaxation": {"space_group": "P4_2/nmc", "origin_choice": 2, "cell": {"a": 4.684, "c": 6.571}, "sites": [["K", "2a", 0.75, 0.25, 0.75], ["B", "2b", 0.75, 0.25, 0.25], ["H", "8g", 0.25, 0.54, 0.644]]}}, "measured": ["Measured at an unlisted temperature: a = 4.684 Å and c = 6.571 Å (Renaudin et al., Journal of Alloys and Compounds 375, 98, 2004; COD 1533050). That crystal had deuterium in place of hydrogen. The relaxed volume is 2.2% smaller. In the measured cell, the relaxed fractional coordinates put every atom within 0.03 Å of its measured place."], "notes_on_the_results": {"notes": ["Relaxed KBH₄: space group P4_2/nmc, 12 atoms in the primitive cell, 11.75 Å³ per atom, 1.27 g/cm³", "Neighbours: K has 12 H (4 at 2.74 and 8 at 2.77 Å). B has 4 H at 1.22 Å. H has 1 B at 1.22 Å and 3 K (1 at 2.74 and 2 at 2.77 Å).", "Formation energy: −0.470 eV per atom, from bcc K (space group Im-3m), α-rhombohedral B (space group R-3m) and H₂ molecules.", "Magnetism: no moments survive from a start with parallel spins.", "Band gap (SCAN): 6.49 eV, indirect, from Γ to M. The least direct gap is 6.53 eV, at a point near k = (0, 0, 0.17). Here k is in the reciprocal axes of the conventional cell."]}, "run_times": {"this_calculation": ["VASP, SCAN single point, 2 runs (12 atoms): 49 s (150 k-points) and 70 s (36 k-points, spin-polarised, light settings) on 4 vCPUs (AMD EPYC).", "The learned potential PET-OMat, finite-difference Hessian to precondition DFT's relaxation (12 atoms): 9 s on 4 vCPUs (AMD EPYC).", "VASP, SCAN relaxation (12 atoms, 36 k-points, 3 steps): 93 s on 4 vCPUs (AMD EPYC).", "VASP, SCAN single point with band energies (12 atoms, 64 k-points, bands at 94 k-points): 3.4 min on 4 vCPUs (AMD EPYC).", "Together these used 28 vCPU-minutes."]}}